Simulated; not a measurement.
{"formula": "LaCo2P2", "space_group": "P4/nmm", "property": "optical response and colour of a metal", "method": {"name": "r²SCAN", "program": "dft", "known_error": "In our tests on 21 metals, its reflectance near 633 nm missed the measured one by 4 percentage points in the median, but by 19 to 28 in copper, TiN and AuAl₂, and in an earlier test by 38 in VN."}, "notes": ["The spectrum is that of independent particles, without local fields or spin–orbit coupling. The free electrons' damping isn't calculated, but taken as 0.1 eV. The transitions between bands are smeared by 0.1 eV, and their lifetimes, which would smooth peaks and dips, are left out.", "A reflectance is a flat surface's at normal incidence, and the colour is that of its mirror reflection in daylight. They and ε are means over polarisations. The film is free-standing and has that mean ε, and the sunlight is AM1.5G. The sphere is far smaller than the wavelength, and a value for a range is a mean over photon energy.", "These are the figures of the magnetic order that is given, and can change much with that order. The plasma energy and colour can be far off if the moments are false. r²SCAN misplaces the f levels of La, so the transitions from or to them are unreliable.", "The lowest plasmon is taken as the first energy at which ε₁ rises through zero with an ε₂ under 2, or under 5 if that zero is sharp. The strongest peak of energy loss can lie far higher. Over 8 eV ε₁ often grazes zero, so the plasmon can be many eV wide, and another zero could have counted. Its energy hasn't been tested against measurement.", "The remaining notes are on the crystal's structure and ground state.", "r²SCAN puts the magnetic metals Cr, Fe and Co too low in energy beside many of their compounds, so one that has been made can seem unstable, most of all where that element is among its competing phases.", "r²SCAN can give a metal moments that are too large, or that the real one lacks, and can choose the wrong order."], "caution": "The crystal's structure or ground state is in some doubt; see the notes after the results.", "structure": {"origin_choice": 2, "cell": {"a": 4.042, "c": 9.222}, "sites": [["La", "2c", 0.25, 0.25, 0.2551], ["Co", "2a", 0.75, 0.25, 0], ["Co", "2c", 0.25, 0.25, 0.608], ["P", "2b", 0.75, 0.25, 0.5], ["P", "2c", 0.25, 0.25, 0.8742]], "relaxed_in": "r²SCAN", "starting_structure": "a calculated one from the Alexandria database"}, "values": {"unscreened_plasma_energy_of_free_electrons_eV": 3.79, "least_unscreened_plasma_energy_over_polarisations_eV": 2.08, "polarisation_of_plasmon_and_onset": "across c", "lowest_plasmon_eV": 16.25, "interband_onset_eV": null, "reflectance_percent": {"450 nm": 38, "550 nm": 43, "633 nm": 47, "650 nm": 46}, "permittivity_at_633_nm": {"ε1": 4.4, "ε2": 15}, "interband_ε2": {"0.5 eV": 54, "0.75 eV": 32, "1 eV": 21, "1.25 eV": 15, "1.5 eV": 14, "2 eV": 15, "3 eV": 11, "5 eV": 9.6}, "colour_CIELAB": {"L*": 72, "a*": 1, "b*": 7, "C*": 7}, "sunlight_absorbed_by_an_opaque_piece_percent": 50, "daylight_through_a_10_nm_film_percent": 32, "width_of_hyperbolic_range_eV": 0.0, "absorption_of_a_small_sphere_in_water_um2_per_um3": {"400 to 700 nm": 16, "700 to 1350 nm": 8.1}, "mean_interband_ε2_from_800_to_2500_nm": 25}, "ground_state": {"method": "r²SCAN", "program": "dft", "energy_above_hull_meV_per_atom": 72, "magnetic_order": "ferromagnetic", "kind_of_order_is_decided_in_this_method": false}, "notes_on_the_results": {"notes": ["The free electrons' plasma energy is 3.79 eV (4.4 across c and 2.1 along c). The plasmon is given for light polarised across c, where the crystal conducts best. That polarisation's ε₁ first rises through zero at 1.40 eV, but with an ε₂ of 13 that is too damped to count as a plasmon. The lowest zero that is sharp, or has little loss, is the plasmon at 16.25 eV.", "Up to 8 eV, the mean ε₂ of the transitions between bands has a local peak of 10 at 6.8 eV. For light polarised across c, the ε₂ of the transitions between bands is already over 1 at 0.3 eV, the lowest energy that is looked at, so no onset is given. A clear window, in which it stays under 1 just above the plasmon, is looked for only where the plasmon lies under 5 eV.", "At 633 nm, by axis, ε is 7.8 + 15i across c and −2.4 + 15i along c. Depending on the polarisation, it reflects 44% across c and 52% along c, a contrast of 9 points by the unrounded values.", "The absorption of a small sphere of it in water has no strong, clear peak between 0.5 and 5 eV, but rises to 41 μm² per μm³ by 5 eV. The sphere's plasmon needs ε₁ near −3.5 and a small ε₂.", "From 1.78 eV to 2.18 eV, ε₁ is negative for one polarisation and positive for another, and that is the widest of several such stretches. But to count as hyperbolic it has to be larger in size than ε₂ in both, and no such range is 0.05 eV wide. Within that stretch it comes nearest at 2.00 eV, where ε is 7.5 + 16i across c and −2.4 + 14i along c.", "The remaining notes are on the crystal's structure and ground state.", "The crystal lies 72 meV per atom above another structure of this formula, one from the Materials Project in space group I4/mmm.", "The magnetic order is undecided, since the lowest states are too close to rank with confidence."]}, "run_times": {"this_property": ["r²SCAN single point with independent-particle optics (10 atoms, 576 k-points, 149 bands, k·p interpolation between the k-points, spin-polarised): 3.9 min on 4 vCPUs (AMD EPYC)."]}}